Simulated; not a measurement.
{"formula": "Np3Si2", "space_group": "P4/mbm", "property": "relaxed structure and formation energy", "method": {"name": "r²SCAN", "program": "dft", "known_error": "On compounds of Pa to Cm in our tests, with or without rVV10, it missed over 50 measured formation enthalpies by 0.07 to 0.08 eV per atom and 147 volumes by 2.2% on average."}, "notes": ["A learned potential took the relaxation's first steps, and DFT finished it. No distortion of lower symmetry was looked for, except any that an order of spins or orbitals brings, so the crystal may be unstable against one.", "The values with spin–orbit coupling rest on a further run, with no atom moved and the spins started along c. All the others leave it out. With Pa to Cm we haven't tested the coupling's effect on the formation energy against measurement, and it can differ much between functionals and between programs.", "The hull is built from a list of measured and predicted phases of these elements, in the same method. Most of those were relaxed by a learned potential and then loosely by DFT, which in a few left the potential's cell as it was.", "In our tests the cohesive energies of Th to Cm missed by up to 1 eV per atom.", "The states at the Fermi level are averaged over about 0.1 eV.", "A label such as Np1 counts that element's sites, in the structure's order.", "The formation energy is relative to α-Np and diamond Si.", "Our list of phases has no other structure of this formula, so none was compared.", "A partly filled 5f shell has several states in r²SCAN, and a calculation can end in one that is up to 0.1 eV per atom above the lowest, with another gap and another ranking of the magnetic orders. In our tests, r²SCAN's volumes for metals with moments on uranium, plutonium or americium ran from 6% too small to 15% too large.", "The moments on neptunium are the spins alone, without the orbital moment, which opposes the spin and is usually as large or larger. The real moments on neptunium, and their order, may be quite different, and in many such metals they vanish.", "Neptunium has no stable isotope, so this crystal is radioactive.", "DFT can miss strong correlation in the 5f bands of neptunium, so the real states at the Fermi level may be quite different.", "r²SCAN can give a metal moments that are too large, or that the real one lacks, and can choose the wrong order."], "caution": "Some of these results are doubtful; see the notes after them.", "structure": {"cell": {"a": 7.55, "c": 4.205}, "sites": [["Np", "2a", 0, 0, 0], ["Np", "4h", 0.1801, 0.6801, 0.5], ["Si", "4g", 0.3874, 0.8874, 0]], "relaxed_in": "r²SCAN", "before_relaxation": {"source": "a calculated one from the Materials Project", "left_out_as_compressed": true, "compared_with": "the relaxed cell, which is over 3% larger"}}, "values": {"formation_energy_eV_per_atom": -0.512, "energy_above_hull_meV_per_atom": 0, "cohesive_energy_eV_per_atom": 5.0, "band_gap_eV": 0.0, "states_at_fermi_level_per_eV_per_atom": 0.8, "unenhanced_sommerfeld_coefficient_mJ_per_K2_per_mol_of_atoms": 1.87, "density_g_per_cm3": 10.63, "volume_Å3_per_atom": 23.97, "magnetic_order": "ferromagnetic", "kind_of_order_is_decided_in_this_method": false, "net_moment_μB_per_formula_unit": 13.72, "formation_energy_with_spin_orbit_eV_per_atom": -0.458, "band_gap_with_spin_orbit_eV": 0.0, "states_at_fermi_level_with_spin_orbit_per_eV_per_atom": 0.94, "dimensions_of_bonding": 3, "is_polar": false, "nearest_neighbours_Å": {"Si–Si": 2.4, "Np–Si": 3.05}, "neighbours": {"Np1": "4 Si at 3.05 Å and 8 Np at 3.48 Å", "Np2": "6 Si (2 at 3.05 and 4 at 3.09 Å) and 4 Np at 3.48 Å", "Si": "1 Si at 2.40 Å and 8 Np (4 at 3.05 and 4 at 3.09 Å)"}, "lowest_mixture_of_other_formulas": [{"formula": "Np5Si4", "space_group": "P4_12_12", "share_of_atoms": 0.9, "formation_energy_eV_per_atom": -0.567, "structure_is_by_analogy": true}, {"formula": "Np", "share_of_atoms": 0.1}], "energy_above_that_mixture_meV_per_atom": -1}, "notes_on_the_results": {"notes": ["The relaxed crystal is itself among the listed phases, one from the Materials Project, and the Materials Project or the COD lists a sample in its space group.", "The magnetic order is undecided, since an order that lay near or below parallel spins in rougher runs has no final run on this structure.", "A distortion to a lower symmetry strains the crystal by up to 0.3% and shifts atoms by up to 0.02 Å, which is averaged out in the structure that is given."]}, "run_times": {"relaxation_and_ground_state": ["r²SCAN single point, 9 runs (10 atoms, spin-polarised): from 41 s (48 k-points) to 6.9 min (180 k-points, light settings) on 4 vCPUs, summing to 26 min.", "r²SCAN single point, 18 runs (spin-polarised): from 47 s to 14 min (both of those: 20 atoms, 96 k-points, light settings) on 16 vCPUs, summing to 79 min.", "r²SCAN single point (20 atoms, 200 k-points, spin-polarised): 93 min on 32 vCPUs (Intel Xeon).", "r²SCAN relaxation, 5 runs (spin-polarised): from 56 s (10 atoms, 160 k-points, 4 steps) to 17 min (20 atoms, 90 k-points, 9 steps) on 16 vCPUs (AMD EPYC), summing to 35 min.", "r²SCAN relaxation, 3 runs (20 atoms, spin-polarised): from 18 min (5×5×5 k-mesh, 6 steps) to 3.7 h (90 k-points, 25 steps) on 32 vCPUs (AMD EPYC), summing to 7.8 h.", "r²SCAN relaxation, with its SCF unconverged, 3 runs (20 atoms, spin-polarised): from 2.7 min (5×5×5 k-mesh) to 24 min (200 k-points) on 16 vCPUs (AMD EPYC), summing to 42 min.", "r²SCAN single point, with its SCF unconverged (20 atoms, 200 k-points, spin-polarised): 15 min on 16 vCPUs (AMD EPYC).", "r²SCAN single point with band energies (10 atoms, 360 k-points, bands at 259 k-points, spin-polarised): 4.0 min on 16 vCPUs (AMD EPYC).", "r²SCAN single point with density of states (10 atoms, 84 k-points, 672-point k-mesh for the density of states, spin-polarised): 2.6 min on 16 vCPUs (AMD EPYC).", "r²SCAN+SOC single point with density of states (10 atoms, 84 k-points, 672-point k-mesh for the density of states): 4.8 min on 16 vCPUs (AMD EPYC).", "Together these used 349 vCPU-hours."]}}